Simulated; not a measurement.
{"series": "adsorption of a growth species, as the reaction changes (crystal: AlN; face: (0001)-2×2 with N adatoms; cover: H)", "what_changes": "the reaction", "about": "These values are gathered from the members' own records, and the series may have further members that aren't given here. A pair of members is compared in the methods that have both. The methods disagree on it if two put it in opposite orders, each by more than any stated margin, and it's otherwise too close to tell if one is within that margin. Signs are counted likewise. A percentage is null where the mean size is within the margin. Agreement between methods doesn't show that they're right.", "quantities": [{"quantity": "the adsorption energy, in eV", "methods_and_checks": ["Plane-wave PAW DFT on slabs in the DFT code, with no zero-point terms. A learned potential proposed the structures, r²SCAN+rVV10 converged them, and any other method is a single point on those. This sort of step hasn't been checked against measurements. Where 17 of our saddles' energies from the gas were set against experiments, mostly for small molecules on silicon and metals, r²SCAN+rVV10 was off by 0.38 eV on average (70% of their mean size), and too low in 16. On the same structures the error was 0.30 eV (55%) in rev-vdW-DF2, 0.28 eV (51%) in RPBE. RPBE has no dispersion term, so can put a state that dispersion binds, as it does a large adsorbed molecule, far too high. The methods' agreement is therefore also counted without it."], "members": [{"member": "AlCH₃(g) → AlCH₃*", "note": "Its own record lists a doubt. It opens a bond of the surface's as it binds.", "r²SCAN+rVV10": -2.56, "HSE06-D3(BJ)": -2.67, "rev-vdW-DF2": -2.23, "RPBE": -1.85, "ωB97M-V": -2.33}, {"member": "GaCH₃(g) → GaCH₃*", "note": "Other bonds changed too, so its value isn't this step's."}, {"member": "GaCl(g) → GaCl*", "note": "Its own record lists a doubt. It opens a bond of the surface's as it binds.", "r²SCAN+rVV10": -1.28, "HSE06-D3(BJ)": -1.41, "rev-vdW-DF2": -0.88, "RPBE": -0.45, "ωB97M-V": -1.12}, {"member": "GaH(g) → GaH*", "note": "Its own record lists a doubt. It opens a bond of the surface's as it binds.", "r²SCAN+rVV10": -2.05, "HSE06-D3(BJ)": -2.13, "rev-vdW-DF2": -1.67, "RPBE": -1.26, "ωB97M-V": -1.86}, {"member": "InCH₃(g) → InCH₃*", "note": "Its own record lists a doubt. It opens a bond of the surface's as it binds.", "r²SCAN+rVV10": -1.52, "HSE06-D3(BJ)": -1.66, "rev-vdW-DF2": -1.22, "RPBE": -0.7, "ωB97M-V": -1.47}], "agreement": {"margin": 0.03, "all methods but RPBE": {"on_each_member's_sign": {"agree": 4, "disagree": 0}, "on_each_pair's_order": {"agree": 6, "disagree": 0}}, "all methods": {"on_each_member's_sign": {"agree": 4, "disagree": 0}, "on_each_pair's_order": {"agree": 6, "disagree": 0}}, "HSE06-D3(BJ) against r²SCAN+rVV10": {"on_each_member's_sign": {"agree": 4, "disagree": 0}, "on_each_pair's_order": {"agree": 6, "disagree": 0}, "mean_difference": -0.115, "mean_absolute_difference_as_percent_of_the_mean_size": 6.2, "mean_absolute_difference_in_changes_between_members_as_percent_of_their_mean_size": 4.6}, "rev-vdW-DF2 against r²SCAN+rVV10": {"on_each_member's_sign": {"agree": 4, "disagree": 0}, "on_each_pair's_order": {"agree": 6, "disagree": 0}, "mean_difference": 0.353, "mean_absolute_difference_as_percent_of_the_mean_size": 19.0, "mean_absolute_difference_in_changes_between_members_as_percent_of_their_mean_size": 8.0}, "ωB97M-V against r²SCAN+rVV10": {"on_each_member's_sign": {"agree": 4, "disagree": 0}, "on_each_pair's_order": {"agree": 6, "disagree": 0}, "mean_difference": 0.157, "mean_absolute_difference_as_percent_of_the_mean_size": 8.5, "mean_absolute_difference_in_changes_between_members_as_percent_of_their_mean_size": 13.0}, "RPBE against r²SCAN+rVV10": {"on_each_member's_sign": {"agree": 4, "disagree": 0}, "on_each_pair's_order": {"agree": 6, "disagree": 0}, "mean_difference": 0.787, "mean_absolute_difference_as_percent_of_the_mean_size": 42.5, "mean_absolute_difference_in_changes_between_members_as_percent_of_their_mean_size": 8.9}}}]}